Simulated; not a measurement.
{"formula": "Ba7HfN6", "space_group": "Pbcn", "property": "electric field gradients and quadrupole couplings", "method": {"name": "r²SCAN", "program": "dft", "known_error": "In our tests on 74 crystals, 83 quadrupole couplings of various elements lay typically 10% from the measured ones, and within 25% four times in five, though small ones can be far off."}, "notes": ["The gradients are for atoms at rest. Vzz is the tensor's principal value of largest size. A coupling is the size of eQVzz/h, for the isotope's tabulated quadrupole moment Q (Stone, IAEA, INDC(NDS)-0833, 2021). A site's number counts its element's sites in the structure's order.", "Spin–orbit coupling is left out, which can move the gradients at and beside Hf. In our tests it moved some heavy elements' by next to nothing, and Bi's in Bi₂Se₃ by over half.", "The remaining notes are on the crystal's structure and ground state.", "The gap in r²SCAN is typically 20 to 30% too narrow, by our tests."], "caution": "Some of these results are doubtful; see the notes after them.", "structure": {"cell": {"a": 12.412, "b": 7.116, "c": 14.729}, "sites": [["Ba", "4c", 0, 0.0562, 0.25], ["Ba", "8d", 0.0194, 0.2428, 0.5246], ["Ba", "8d", 0.2149, 0.3933, 0.1174], ["Ba", "8d", 0.2446, 0.2272, 0.3709], ["Hf", "4c", 0, 0.5633, 0.25], ["N", "8d", 0.0411, 0.3912, 0.3573], ["N", "8d", 0.1255, 0.2576, 0.7124], ["N", "8d", 0.1669, 0.0655, 0.993]], "relaxed_in": "r²SCAN", "starting_structure": "a calculated one from the Materials Project"}, "values": {"sites": {"Ba1": {"Vzz_1e21_V_per_m2": -32.2, "asymmetry": 0.18, "isotope": "137Ba", "quadrupole_coupling_size_MHz": 184, "highest_NQR_line_MHz": 92.5}, "Ba2": {"Vzz_1e21_V_per_m2": -12.2, "asymmetry": 0.34, "isotope": "137Ba", "quadrupole_coupling_size_MHz": 69.9, "highest_NQR_line_MHz": 35.6}, "Ba3": {"Vzz_1e21_V_per_m2": -8.76, "asymmetry": 0.69, "isotope": "137Ba", "quadrupole_coupling_size_MHz": 50.0, "highest_NQR_line_MHz": 26.9}, "Ba4": {"Vzz_1e21_V_per_m2": -15.3, "asymmetry": 0.69, "isotope": "137Ba", "quadrupole_coupling_size_MHz": 87.6, "highest_NQR_line_MHz": 47.1}, "Hf": {"Vzz_1e21_V_per_m2": -10.4, "asymmetry": 0.57, "isotope": "177Hf", "quadrupole_coupling_size_MHz": 846, "highest_NQR_line_MHz": 175}, "N1": {"Vzz_1e21_V_per_m2": -3.48, "asymmetry": 0.15, "Vzz_axis": "towards a neighbouring Hf", "isotope": "14N", "quadrupole_coupling_size_MHz": 1.72, "highest_NQR_line_MHz": 1.36}, "N2": {"Vzz_1e21_V_per_m2": -2.69, "asymmetry": 0.22, "Vzz_axis": "towards a neighbouring Hf", "isotope": "14N", "quadrupole_coupling_size_MHz": 1.33, "highest_NQR_line_MHz": 1.07}, "N3": {"Vzz_1e21_V_per_m2": -1.77, "asymmetry": 0.86, "Vzz_axis": "at 47° to its shortest bond (to Ba)", "isotope": "14N", "quadrupole_coupling_size_MHz": 0.873, "highest_NQR_line_MHz": 0.842}}}, "ground_state": {"method": "r²SCAN", "program": "dft", "energy_above_hull_meV_per_atom": 33, "magnetic_order": "none"}, "notes_on_the_results": {"notes": ["By Löwdin's projections, N1's p orbital along the axis of Vzz holds 1.45 electrons, and the two across it 1.37 each on average; N2's p orbital along the axis of Vzz holds 1.44 electrons, and the two across it 1.38 each on average; N3's p orbital along the axis of Vzz holds 1.40 electrons, and the two across it 1.36 each on average. These counts move charge from anions to cations, so they compare only between sites with like neighbours, and to about 0.03 electron. In our tests an imbalance of under 0.2 electron followed the gradient poorly.", "Where the asymmetry is near 1, Vzz's sign and axis say little."]}, "run_times": {"this_property": ["r²SCAN single point with electric field gradients (56 atoms, 36 k-points): 50 s on 16 vCPUs (Intel Xeon).", "r²SCAN single point (56 atoms, 36 k-points): 1.9 min on 16 vCPUs (Intel Xeon).", "Together these used 44 vCPU-minutes."]}}